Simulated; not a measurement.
{"material": "amorphous TiO₂ on InGaSb₂", "family": "amorphous insulators on silicon, germanium and other cubic channels", "design": {"channel": "InGaSb2", "host": "Ti", "guest": null, "share": 0.4, "nitrogen": 0}, "what": "one periodic stack of amorphous TiO₂ and InGaSb₂(001), with two interfaces", "formula": "Ga24In24Ti56O124Sb40", "method": "A stack is periodic, with two abrupt interfaces on InGaSb₂(001), and has no native oxide, interlayer, hydrogen or fixed charge. Both of the channel's faces end in Ga and In. The insulator has just enough extra anions to take the electrons of the faces' cut bonds. The channel is an unstrained, ordered cell of eight atoms, and not a random alloy. The insulator was melted and quenched between the faces by the learned potential PET-MAD, with every mass set to 25 u, under restraints that keep the channel whole, its back bonds free of anions, the anions apart and the film unpolarised. Then r²SCAN relaxed it for up to about eight steps at one k-point, with the channel's inner planes held, and lined up the two sides by the potentials at their atoms. The insulator's edges are medians over 6 cells of the glass alone, which PET-MAD quenched and r²SCAN relaxed. They are from PBE0 with 1/ε∞ of exact exchange, in one snapshot of PET-MAD's zero-point and 300 K vibrations. The channel's edges are HSE06's at r²SCAN's lattice, with the valence edge raised as spin–orbit coupling raises r²SCAN's. The code is our DFT code, but for the channel's lattice and spin–orbit shift and the glass's ε∞, which are VASP's.", "check_against_measurements": {"summary": "This method failed its check, against internal photoemission from one group on 12 channels and photoemission from seven groups on silicon. Between channels, a change in the insulator's conduction edge over the channel's valence edge was 0.68 eV off (root mean square), where 0.5 was allowed and predicting no change gives 0.70. A change of insulator was 0.69 eV off for electrons, against 0.64, and 0.87 for holes, against 0.92. Without silica, both were about twice as far off as predicting no change. Against internal photoemission, the conduction edges of insulators other than silica lay 0.5 eV too low on silicon, on average, and 0.5 eV too high on germanium. Barriers for holes were 0.7 eV too high on average, and Al₂O₃'s and HfO₂'s on silicon 0.9 to 2.3 eV too high. Nine of the alloy channels weren't compared, SiGe among them. The channel's gap, which the barrier for electrons subtracts, is unchecked, as are the density, the permittivity and the bonds.", "properties": {}}, "caveats": ["The potential feels no long-range field, and it sets where the ions near the interface end up, and so the interface's dipole. Melting eight pairs again in r²SCAN moved their mean barriers by up to 0.7 eV, and the standard errors leave that out.", "A stack has a gap if r²SCAN gives it over 0.3 eV at its one k-point. The others are averaged in, and the mean is unsound if they are the majority.", "By our own rule, a cell is partly crystallised if its cations' strongest Bragg peak is over half a perfect crystal's. Glassy ones have 0.15 to 0.4 of it, and some lie between.", "The hybrid's gaps of these glasses can miss those of real films by about 2 eV either way. Silica's is 9.9 eV against a measured 8.9 (Afanas'ev and Stesmans, 2000)."], "caution": "Some of these results are doubtful; see the notes after them.", "this_stack": {"electron_barrier_ev": 1.454, "hole_barrier_ev": 3.086, "r2scan_gap_at_one_k_point_ev": 1.017}, "mean_of_all_stacks": {"electron_barrier_ev": 1.469, "hole_barrier_ev": 3.071, "percent_with_a_gap": 100.0}, "partly_crystallised": false, "strongest_bragg_peak_of_the_cations": 0.162, "mean_atom_of_the_channel_faces": {"bonds_to_insulator_anions": 2.188, "bonds_to_insulator_cations": 0.312, "bonds_along_the_face": 0.0, "share_with_under_four_bonds": 0.062}, "largest_force_left_ev_angstrom": 0.264, "quench_ps": 13.8, "structure_from_learned_potential": {"lattice_angstrom": [[12.697, 0.0, 0.0], [0.0, 12.697, 0.0], [0.0, 0.0, 34.049]], "sites_fractional": [["Ga", 0.9915, 0.9686, 0.4603], ["In", 0.2725, 0.2962, 0.4708], ["Ga", 0.0182, 0.5255, 0.4725], ["In", 0.2181, 0.7136, 0.4698], ["Ga", 0.4902, 0.9996, 0.4633], ["In", 0.818, 0.3079, 0.4597], ["Ga", 0.4942, 0.5188, 0.4679], ["In", 0.6897, 0.7206, 0.4708], ["Sb", 0.1236, 0.3943, 0.4195], ["Sb", 0.3855, 0.1456, 0.4229], ["Sb", 0.1281, 0.867, 0.4174], ["Sb", 0.3815, 0.6363, 0.4189], ["Sb", 0.6248, 0.3865, 0.425], ["Sb", 0.9012, 0.1317, 0.4206], ["Sb", 0.6139, 0.8786, 0.4193], ["Sb", 0.8695, 0.6305, 0.4269], ["Ga", 0.0127, 0.2601, 0.3737], ["In", 0.2563, 0.0089, 0.3753], ["Ga", 0.9927, 0.7488, 0.3764], ["In", 0.256, 0.5068, 0.3715], ["Ga", 0.5073, 0.2567, 0.375], ["In", 0.7562, 0.0061, 0.3751], ["Ga", 0.5015, 0.7559, 0.3724], ["In", 0.7554, 0.5074, 0.3742], ["Sb", 0.1164, 0.125, 0.3263], ["Sb", 0.3836, 0.375, 0.3263], ["Sb", 0.1164, 0.625, 0.3263], ["Sb", 0.3836, 0.875, 0.3263], ["Sb", 0.6164, 0.125, 0.3263], ["Sb", 0.8836, 0.375, 0.3263], ["Sb", 0.6164, 0.625, 0.3263], ["Sb", 0.8836, 0.875, 0.3263], ["Ga", 0.0, 0.0, 0.2797], ["In", 0.25, 0.25, 0.2797], ["Ga", 0.0, 0.5, 0.2797], ["In", 0.25, 0.75, 0.2797], ["Ga", 0.5, 0.0, 0.2797], ["In", 0.75, 0.25, 0.2797], ["Ga", 0.5, 0.5, 0.2797], ["In", 0.75, 0.75, 0.2797], ["Sb", 0.1164, 0.375, 0.2331], ["Sb", 0.3836, 0.125, 0.2331], ["Sb", 0.1164, 0.875, 0.2331], ["Sb", 0.3836, 0.625, 0.2331], ["Sb", 0.6164, 0.375, 0.2331], ["Sb", 0.8836, 0.125, 0.2331], ["Sb", 0.6164, 0.875, 0.2331], ["Sb", 0.8836, 0.625, 0.2331], ["Ga", 0.0, 0.25, 0.1865], ["In", 0.25, 0.0, 0.1865], ["Ga", 0.0, 0.75, 0.1865], ["In", 0.25, 0.5, 0.1865], ["Ga", 0.5, 0.25, 0.1865], ["In", 0.75, 0.0, 0.1865], ["Ga", 0.5, 0.75, 0.1865], ["In", 0.75, 0.5, 0.1865], ["Sb", 0.1164, 0.125, 0.1398], ["Sb", 0.3836, 0.375, 0.1398], ["Sb", 0.1164, 0.625, 0.1398], ["Sb", 0.3836, 0.875, 0.1398], ["Sb", 0.6164, 0.125, 0.1398], ["Sb", 0.8836, 0.375, 0.1398], ["Sb", 0.6164, 0.625, 0.1398], ["Sb", 0.8836, 0.875, 0.1398], ["Ga", 0.9942, 0.0055, 0.0939], ["In", 0.2565, 0.2458, 0.0922], ["Ga", 0.9932, 0.505, 0.0952], ["In", 0.26, 0.7391, 0.0935], ["Ga", 0.5033, 0.0011, 0.095], ["In", 0.7588, 0.2397, 0.0918], ["Ga", 0.499, 0.4987, 0.0922], ["In", 0.7467, 0.754, 0.0897], ["Sb", 0.1129, 0.3786, 0.053], ["Sb", 0.3981, 0.124, 0.0465], ["Sb", 0.1171, 0.8745, 0.056], ["Sb", 0.3787, 0.6108, 0.0431], ["Sb", 0.6174, 0.3629, 0.049], ["Sb", 0.8878, 0.1182, 0.0388], ["Sb", 0.6158, 0.8926, 0.0447], ["Sb", 0.8854, 0.6225, 0.0437], ["Ga", 0.9954, 0.2735, 0.0012], ["In", 0.2675, 0.9766, 0.0117], ["Ga", 0.0332, 0.7409, 0.0066], ["In", 0.1881, 0.5289, 0.0004], ["Ga", 0.5283, 0.2296, 0.9969], ["In", 0.7419, 0.014, 0.9851], ["Ga", 0.4707, 0.7742, 0.007], ["In", 0.7694, 0.461, 0.0035], ["O", 0.712, 0.369, 0.7003], ["O", 0.2641, 0.6259, 0.5196], ["O", 0.1423, 0.2893, 0.7375], ["O", 0.4263, 0.7826, 0.5317], ["O", 0.4715, 0.271, 0.8154], ["O", 0.7007, 0.7877, 0.6436], ["O", 0.2741, 0.2187, 0.9179], ["O", 0.6077, 0.7889, 0.8828], ["Ti", 0.9867, 0.9323, 0.63], ["O", 0.5778, 0.5329, 0.811], ["O", 0.4826, 0.782, 0.6532], ["O", 0.8774, 0.8336, 0.7091], ["O", 0.8055, 0.6454, 0.5911], ["O", 0.7208, 0.8135, 0.5197], ["O", 0.5133, 0.1499, 0.6694], ["O", 0.7088, 0.9613, 0.8031], ["Ti", 0.3695, 0.1825, 0.8006], ["O", 0.134, 0.2921, 0.5059], ["Ti", 0.7425, 0.8673, 0.692], ["O", 0.1849, 0.63, 0.7676], ["O", 0.0644, 0.3021, 0.9512], ["O", 0.8549, 0.3803, 0.7587], ["Ti", 0.8913, 0.5035, 0.7387], ["O", 0.0656, 0.6628, 0.4719], ["Ti", 0.0558, 0.0618, 0.7992], ["O", 0.444, 0.3622, 0.5971], ["O", 0.0866, 0.923, 0.5879], ["O", 0.3377, 0.247, 0.531], ["O", 0.6654, 0.7784, 0.7217], ["Ti", 0.5899, 0.6414, 0.8435], ["O", 0.3091, 0.3861, 0.8859], ["O", 0.52, 0.161, 0.5886], ["Ti", 0.3413, 0.8986, 0.5242], ["Ti", 0.1957, 0.348, 0.9244], ["O", 0.882, 0.4985, 0.6854], ["O", 0.7578, 0.5926, 0.7523], ["O", 0.6683, 0.4557, 0.9559], ["Ti", 0.2729, 0.4351, 0.8359], ["O", 0.7535, 0.8751, 0.9489], ["Ti", 0.3706, 0.6954, 0.6503], ["O", 0.1391, 0.4256, 0.807], ["Ti", 0.1372, 0.2652, 0.7903], ["O", 0.022, 0.2016, 0.8101], ["Ti", 0.7576, 0.4521, 0.6627], ["O", 0.9441, 0.6127, 0.7719], ["Ti", 0.4187, 0.466, 0.7038], ["O", 0.5256, 0.3981, 0.8928], ["O", 0.2072, 0.5654, 0.6076], ["Ti", 0.1533, 0.8911, 0.8765], ["O", 0.4208, 0.6441, 0.597], ["Ti", 0.4799, 0.5048, 0.6077], ["Ti", 0.0013, 0.8977, 0.7216], ["O", 0.3655, 0.926, 0.4747], ["O", 0.9018, 0.0245, 0.8222], ["O", 0.4129, 0.5409, 0.6561], ["O", 0.3448, 0.8377, 0.9883], ["O", 0.3833, 0.0146, 0.9143], ["O", 0.3984, 0.1739, 0.7472], ["Ti", 0.6609, 0.7751, 0.933], ["O", 0.9479, 0.0694, 0.6071], ["O", 0.8364, 0.6095, 0.8371], ["O", 0.3821, 0.4611, 0.8074], ["O", 0.9867, 0.7759, 0.6292], ["O", 0.6286, 0.1915, 0.7263], ["Ti", 0.8988, 0.7939, 0.9219], ["O", 0.4722, 0.9254, 0.5935], ["Ti", 0.5724, 0.8647, 0.6255], ["O", 0.356, 0.7091, 0.9225], ["O", 0.6729, 0.5596, 0.8815], ["O", 0.924, 0.3975, 0.4905], ["O", 0.2056, 0.8949, 0.93], ["Ti", 0.1364, 0.6677, 0.6292], ["O", 0.4033, 0.4129, 0.4878], ["O", 0.0513, 0.6185, 0.836], ["O", 0.506, 0.1822, 0.8943], ["O", 0.0238, 0.9725, 0.5155], ["O", 0.1243, 0.6299, 0.6821], ["O", 0.5621, 0.7423, 0.967], ["O", 0.4525, 0.3013, 0.9599], ["O", 0.2628, 0.4361, 0.5541], ["Ti", 0.6875, 0.6593, 0.6178], ["O", 0.0936, 0.4506, 0.9], ["O", 0.932, 0.7984, 0.5475], ["O", 0.0012, 0.8607, 0.8882], ["O", 0.5969, 0.7309, 0.5832], ["O", 0.6146, 0.006, 0.877], ["Ti", 0.9435, 0.6919, 0.5899], ["O", 0.6565, 0.3458, 0.7883], ["Ti", 0.32, 0.6965, 0.87], ["Ti", 0.1942, 0.6991, 0.7205], ["O", 0.076, 0.3873, 0.6635], ["Ti", 0.5378, 0.0305, 0.5666], ["Ti", 0.518, 0.4018, 0.796], ["O", 0.3325, 0.0272, 0.5503], ["O", 0.4499, 0.6727, 0.8493], ["O", 0.0251, 0.3614, 0.5836], ["O", 0.9734, 0.0112, 0.7546], ["Ti", 0.4954, 0.6718, 0.5493], ["Ti", 0.4909, 0.2386, 0.7157], ["O", 0.7365, 0.1293, 0.6446], ["Ti", 0.9774, 0.427, 0.9405], ["O", 0.2476, 0.7586, 0.6342], ["O", 0.7824, 0.0831, 0.9298], ["O", 0.4757, 0.5133, 0.5511], ["O", 0.1633, 0.6921, 0.9856], ["Ti", 0.4733, 0.0519, 0.8763], ["O", 0.7491, 0.0034, 0.7195], ["O", 0.6154, 0.9534, 0.6682], ["Ti", 0.2524, 0.7713, 0.9499], ["O", 0.078, 0.9264, 0.8243], ["Ti", 0.9956, 0.0868, 0.5536], ["O", 0.0422, 0.9619, 0.6755], ["O", 0.5214, 0.5696, 0.7222], ["O", 0.6198, 0.5184, 0.6158], ["Ti", 0.6631, 0.419, 0.9071], ["O", 0.2811, 0.4593, 0.714], ["Ti", 0.8178, 0.6838, 0.7941], ["O", 0.7934, 0.1664, 0.7713], ["Ti", 0.3854, 0.3897, 0.5427], ["Ti", 0.0961, 0.5994, 0.8844], ["Ti", 0.9358, 0.8933, 0.8375], ["O", 0.2648, 0.2771, 0.8189], ["O", 0.0428, 0.4768, 0.7396], ["O", 0.4423, 0.3338, 0.6748], ["O", 0.2419, 0.5724, 0.8578], ["Ti", 0.6464, 0.6342, 0.7199], ["O", 0.2516, 0.4226, 0.9607], ["O", 0.8886, 0.361, 0.9806], ["O", 0.2664, 0.8236, 0.8533], ["O", 0.8633, 0.9048, 0.4699], ["O", 0.1332, 0.1295, 0.5627], ["O", 0.9614, 0.8065, 0.9667], ["O", 0.8538, 0.4602, 0.9081], ["O", 0.8898, 0.8096, 0.7968], ["O", 0.6169, 0.1404, 0.9684], ["O", 0.1684, 0.0336, 0.8794], ["O", 0.0947, 0.7022, 0.5689], ["O", 0.6612, 0.9801, 0.5902], ["Ti", 0.8239, 0.5886, 0.8897], ["Ti", 0.1416, 0.4087, 0.7093], ["Ti", 0.4464, 0.2317, 0.6265], ["O", 0.9472, 0.2032, 0.5323], ["Ti", 0.0805, 0.5568, 0.7885], ["O", 0.9554, 0.6582, 0.9032], ["O", 0.7033, 0.5978, 0.6724], ["Ti", 0.0799, 0.8445, 0.5458], ["O", 0.4867, 0.3737, 0.7435], ["O", 0.9962, 0.5704, 0.6131], ["Ti", 0.7364, 0.295, 0.7519], ["O", 0.8367, 0.9313, 0.6381], ["O", 0.8359, 0.391, 0.6248], ["O", 0.4042, 0.0677, 0.8301], ["O", 0.2077, 0.8411, 0.519], ["O", 0.1149, 0.8188, 0.731], ["O", 0.1639, 0.7119, 0.9039], ["O", 0.5381, 0.02, 0.514], ["Ti", 0.4274, 0.3036, 0.9093], ["Ti", 0.793, 0.036, 0.6066], ["O", 0.8362, 0.0157, 0.5515], ["O", 0.3181, 0.1853, 0.6147], ["O", 0.7793, 0.6886, 0.9277], ["O", 0.8102, 0.8607, 0.8705], ["O", 0.6788, 0.7397, 0.8155], ["Ti", 0.0227, 0.339, 0.5291], ["Ti", 0.6842, 0.8841, 0.8484], ["Ti", 0.6526, 0.0904, 0.6839], ["Ti", 0.1797, 0.5612, 0.5515], ["Ti", 0.2725, 0.1503, 0.5644], ["Ti", 0.2498, 0.0722, 0.9226], ["O", 0.5652, 0.6255, 0.4978], ["O", 0.1819, 0.1161, 0.785], ["O", 0.0292, 0.5249, 0.9698], ["O", 0.2001, 0.0737, 0.9709], ["Ti", 0.8095, 0.0311, 0.7738], ["O", 0.0683, 0.4957, 0.5246], ["Ti", 0.6686, 0.1462, 0.915], ["O", 0.7059, 0.2785, 0.9021], ["Ti", 0.9787, 0.4272, 0.6259], ["Ti", 0.8343, 0.8906, 0.5214], ["O", 0.3279, 0.6995, 0.703]]}, "structure_after_r2scan": {"lattice_angstrom": [[12.697, 0.0, 0.0], [0.0, 12.697, 0.0], [0.0, 0.0, 34.049]], "sites_fractional": [["Ga", 0.9824, 0.9508, 0.4557], ["In", 0.2524, 0.2894, 0.467], ["Ga", 0.0183, 0.5746, 0.4724], ["In", 0.2437, 0.7264, 0.4702], ["Ga", 0.488, 0.0005, 0.4615], ["In", 0.791, 0.2709, 0.4594], ["Ga", 0.4952, 0.4969, 0.4626], ["In", 0.6792, 0.7099, 0.4663], ["Sb", 0.1126, 0.4097, 0.4205], ["Sb", 0.3753, 0.1409, 0.4219], ["Sb", 0.1312, 0.8603, 0.4154], ["Sb", 0.3866, 0.6295, 0.4176], ["Sb", 0.6218, 0.3697, 0.4212], ["Sb", 0.9021, 0.1211, 0.4181], ["Sb", 0.6095, 0.8756, 0.4179], ["Sb", 0.8647, 0.635, 0.4249], ["Ga", 0.0119, 0.2628, 0.3741], ["In", 0.2533, 0.0055, 0.3734], ["Ga", 0.9954, 0.7481, 0.3733], ["In", 0.2544, 0.5049, 0.3712], ["Ga", 0.4995, 0.2487, 0.3733], ["In", 0.7535, 0.0019, 0.3744], ["Ga", 0.4997, 0.7535, 0.3709], ["In", 0.753, 0.4991, 0.3739], ["Sb", 0.1164, 0.125, 0.3263], ["Sb", 0.3836, 0.375, 0.3263], ["Sb", 0.1164, 0.625, 0.3263], ["Sb", 0.3836, 0.875, 0.3263], ["Sb", 0.6164, 0.125, 0.3263], ["Sb", 0.8836, 0.375, 0.3263], ["Sb", 0.6164, 0.625, 0.3263], ["Sb", 0.8836, 0.875, 0.3263], ["Ga", 0.0, 0.0, 0.2797], ["In", 0.25, 0.25, 0.2797], ["Ga", 0.0, 0.5, 0.2797], ["In", 0.25, 0.75, 0.2797], ["Ga", 0.5, 0.0, 0.2797], ["In", 0.75, 0.25, 0.2797], ["Ga", 0.5, 0.5, 0.2797], ["In", 0.75, 0.75, 0.2797], ["Sb", 0.1164, 0.375, 0.2331], ["Sb", 0.3836, 0.125, 0.2331], ["Sb", 0.1164, 0.875, 0.2331], ["Sb", 0.3836, 0.625, 0.2331], ["Sb", 0.6164, 0.375, 0.2331], ["Sb", 0.8836, 0.125, 0.2331], ["Sb", 0.6164, 0.875, 0.2331], ["Sb", 0.8836, 0.625, 0.2331], ["Ga", 0.0, 0.25, 0.1865], ["In", 0.25, 0.0, 0.1865], ["Ga", 0.0, 0.75, 0.1865], ["In", 0.25, 0.5, 0.1865], ["Ga", 0.5, 0.25, 0.1865], ["In", 0.75, 0.0, 0.1865], ["Ga", 0.5, 0.75, 0.1865], ["In", 0.75, 0.5, 0.1865], ["Sb", 0.1164, 0.125, 0.1398], ["Sb", 0.3836, 0.375, 0.1398], ["Sb", 0.1164, 0.625, 0.1398], ["Sb", 0.3836, 0.875, 0.1398], ["Sb", 0.6164, 0.125, 0.1398], ["Sb", 0.8836, 0.375, 0.1398], ["Sb", 0.6164, 0.625, 0.1398], ["Sb", 0.8836, 0.875, 0.1398], ["Ga", 0.9971, 0.002, 0.0928], ["In", 0.2528, 0.2475, 0.094], ["Ga", 0.9966, 0.5017, 0.0947], ["In", 0.2607, 0.7378, 0.0935], ["Ga", 0.5068, 0.9972, 0.0955], ["In", 0.7606, 0.2368, 0.0916], ["Ga", 0.4995, 0.5003, 0.0934], ["In", 0.7499, 0.7514, 0.0898], ["Sb", 0.1162, 0.3769, 0.0513], ["Sb", 0.386, 0.1148, 0.0507], ["Sb", 0.1154, 0.8667, 0.0539], ["Sb", 0.3809, 0.609, 0.0424], ["Sb", 0.6184, 0.3679, 0.0517], ["Sb", 0.8868, 0.1121, 0.0369], ["Sb", 0.6162, 0.8866, 0.0436], ["Sb", 0.888, 0.6195, 0.0436], ["Ga", 0.9939, 0.2714, 0.0019], ["In", 0.2663, 0.9679, 0.0104], ["Ga", 0.0369, 0.7274, 0.004], ["In", 0.2001, 0.5209, 0.9978], ["Ga", 0.5149, 0.2294, 0.009], ["In", 0.7394, 0.0027, 0.9839], ["Ga", 0.4722, 0.7706, 0.0051], ["In", 0.7685, 0.4638, 0.004], ["O", 0.7095, 0.3509, 0.6951], ["O", 0.2492, 0.5995, 0.5101], ["O", 0.1449, 0.2783, 0.7283], ["O", 0.4141, 0.7365, 0.5213], ["O", 0.4852, 0.2723, 0.8187], ["O", 0.6899, 0.7642, 0.6358], ["O", 0.2759, 0.2066, 0.9186], ["O", 0.6184, 0.7547, 0.8803], ["Ti", 0.9758, 0.9039, 0.6232], ["O", 0.582, 0.5138, 0.8114], ["O", 0.469, 0.784, 0.6398], ["O", 0.865, 0.8085, 0.7018], ["O", 0.8022, 0.6071, 0.5888], ["O", 0.7106, 0.7955, 0.5164], ["O", 0.5038, 0.1298, 0.665], ["O", 0.706, 0.9366, 0.7954], ["Ti", 0.3931, 0.18, 0.7991], ["O", 0.1095, 0.2641, 0.4963], ["Ti", 0.7307, 0.8468, 0.6839], ["O", 0.1908, 0.6103, 0.7613], ["O", 0.0651, 0.2989, 0.9513], ["O", 0.8575, 0.3564, 0.7529], ["Ti", 0.8919, 0.482, 0.7349], ["O", 0.073, 0.7095, 0.4872], ["Ti", 0.042, 0.031, 0.7896], ["O", 0.425, 0.3462, 0.592], ["O", 0.0603, 0.8918, 0.5791], ["O", 0.3303, 0.2259, 0.5256], ["O", 0.6534, 0.7577, 0.7141], ["Ti", 0.5891, 0.6286, 0.8428], ["O", 0.2949, 0.359, 0.8785], ["O", 0.5159, 0.151, 0.585], ["Ti", 0.3605, 0.8735, 0.5302], ["Ti", 0.1908, 0.3413, 0.9208], ["O", 0.878, 0.486, 0.682], ["O", 0.7568, 0.5736, 0.748], ["O", 0.6516, 0.4935, 0.9626], ["Ti", 0.2716, 0.4288, 0.8319], ["O", 0.7659, 0.8674, 0.9439], ["Ti", 0.3699, 0.6823, 0.6442], ["O", 0.142, 0.4242, 0.806], ["Ti", 0.1506, 0.2133, 0.7757], ["O", 0.032, 0.1721, 0.8017], ["Ti", 0.7587, 0.434, 0.6585], ["O", 0.9403, 0.5885, 0.7706], ["Ti", 0.4207, 0.4471, 0.7], ["O", 0.4928, 0.4018, 0.9029], ["O", 0.2113, 0.5243, 0.5986], ["Ti", 0.1512, 0.8801, 0.8735], ["O", 0.4172, 0.6225, 0.592], ["Ti", 0.4694, 0.4849, 0.6037], ["Ti", 0.9919, 0.8663, 0.7128], ["O", 0.3839, 0.9114, 0.4814], ["O", 0.8968, 0.0021, 0.8141], ["O", 0.4165, 0.5298, 0.6531], ["O", 0.3472, 0.8337, 0.9849], ["O", 0.3845, 0.0032, 0.9137], ["O", 0.4144, 0.1501, 0.7469], ["Ti", 0.6671, 0.7659, 0.9305], ["O", 0.9423, 0.0452, 0.6039], ["O", 0.8279, 0.5861, 0.8354], ["O", 0.382, 0.4488, 0.8016], ["O", 0.9598, 0.7523, 0.6243], ["O", 0.629, 0.1741, 0.7187], ["Ti", 0.8979, 0.7876, 0.9202], ["O", 0.4796, 0.8848, 0.5703], ["Ti", 0.5748, 0.8432, 0.6119], ["O", 0.3569, 0.699, 0.9197], ["O", 0.6675, 0.5464, 0.8827], ["O", 0.8862, 0.3483, 0.4959], ["O", 0.2046, 0.8863, 0.9271], ["Ti", 0.1397, 0.6198, 0.622], ["O", 0.4029, 0.3925, 0.4824], ["O", 0.06, 0.6191, 0.8308], ["O", 0.5174, 0.1699, 0.898], ["O", 0.0215, 0.9373, 0.5092], ["O", 0.1369, 0.5831, 0.6766], ["O", 0.5666, 0.7464, 0.965], ["O", 0.4506, 0.2748, 0.963], ["O", 0.245, 0.4065, 0.5388], ["Ti", 0.6815, 0.6309, 0.6121], ["O", 0.0913, 0.4477, 0.8992], ["O", 0.922, 0.7571, 0.541], ["O", 0.9975, 0.8542, 0.885], ["O", 0.5963, 0.7052, 0.5761], ["O", 0.5838, 0.9519, 0.8641], ["Ti", 0.9374, 0.665, 0.5853], ["O", 0.655, 0.331, 0.7794], ["Ti", 0.3207, 0.6875, 0.8675], ["Ti", 0.1959, 0.6715, 0.713], ["O", 0.0739, 0.3667, 0.6576], ["Ti", 0.5282, 0.0259, 0.5578], ["Ti", 0.5195, 0.3954, 0.7914], ["O", 0.3615, 0.0183, 0.5501], ["O", 0.4503, 0.6621, 0.8458], ["O", 0.0231, 0.3421, 0.5753], ["O", 0.9588, 0.98, 0.7459], ["Ti", 0.496, 0.6415, 0.5426], ["Ti", 0.4935, 0.22, 0.7113], ["O", 0.7289, 0.1116, 0.6386], ["Ti", 0.9813, 0.4265, 0.9422], ["O", 0.2415, 0.7237, 0.627], ["O", 0.7375, 0.0803, 0.9281], ["O", 0.4658, 0.4913, 0.5457], ["O", 0.1709, 0.6858, 0.9836], ["Ti", 0.4761, 0.0383, 0.8757], ["O", 0.7377, 0.9817, 0.7122], ["O", 0.6101, 0.9324, 0.6586], ["Ti", 0.2546, 0.7642, 0.9475], ["O", 0.0743, 0.9118, 0.8203], ["Ti", 0.0037, 0.0408, 0.5518], ["O", 0.0382, 0.9307, 0.6685], ["O", 0.5213, 0.5475, 0.7218], ["O", 0.6109, 0.4947, 0.6098], ["Ti", 0.6279, 0.4357, 0.917], ["O", 0.2833, 0.4428, 0.7089], ["Ti", 0.8181, 0.6574, 0.7914], ["O", 0.7883, 0.1432, 0.765], ["Ti", 0.3759, 0.3683, 0.5358], ["Ti", 0.0925, 0.5948, 0.8804], ["Ti", 0.9288, 0.8742, 0.834], ["O", 0.2681, 0.2505, 0.8054], ["O", 0.0433, 0.4629, 0.7354], ["O", 0.4461, 0.3186, 0.6694], ["O", 0.2476, 0.5617, 0.8565], ["Ti", 0.645, 0.614, 0.7159], ["O", 0.2572, 0.4169, 0.9543], ["O", 0.8896, 0.3631, 0.9821], ["O", 0.2651, 0.8132, 0.8502], ["O", 0.8557, 0.8838, 0.465], ["O", 0.1426, 0.0901, 0.557], ["O", 0.969, 0.7926, 0.9631], ["O", 0.8622, 0.4567, 0.9106], ["O", 0.8885, 0.7835, 0.7948], ["O", 0.6174, 0.1486, 0.9843], ["O", 0.1695, 0.0219, 0.8767], ["O", 0.0917, 0.6735, 0.5676], ["O", 0.6491, 0.9693, 0.5843], ["Ti", 0.8225, 0.5762, 0.8893], ["Ti", 0.1404, 0.4019, 0.7023], ["Ti", 0.4395, 0.217, 0.623], ["O", 0.9497, 0.1576, 0.5315], ["Ti", 0.0838, 0.5437, 0.7848], ["O", 0.9535, 0.6506, 0.8974], ["O", 0.6953, 0.5768, 0.6673], ["Ti", 0.0767, 0.8015, 0.5336], ["O", 0.4796, 0.3524, 0.7394], ["O", 0.9975, 0.5447, 0.6108], ["Ti", 0.737, 0.2747, 0.7454], ["O", 0.8226, 0.9112, 0.6329], ["O", 0.8366, 0.368, 0.6213], ["O", 0.4026, 0.0681, 0.832], ["O", 0.2211, 0.8289, 0.5242], ["O", 0.101, 0.7802, 0.7217], ["O", 0.1625, 0.7048, 0.9006], ["O", 0.5558, 0.0432, 0.5074], ["Ti", 0.4163, 0.2834, 0.9135], ["Ti", 0.7881, 0.0168, 0.6012], ["O", 0.8364, 0.9775, 0.5489], ["O", 0.3117, 0.168, 0.6121], ["O", 0.7839, 0.6766, 0.9283], ["O", 0.8039, 0.8479, 0.865], ["O", 0.6721, 0.7196, 0.8103], ["Ti", 0.9979, 0.2965, 0.5234], ["Ti", 0.6768, 0.8566, 0.8398], ["Ti", 0.6441, 0.0672, 0.6763], ["Ti", 0.169, 0.5338, 0.5424], ["Ti", 0.2764, 0.1294, 0.5611], ["Ti", 0.2488, 0.0573, 0.9207], ["O", 0.5707, 0.5987, 0.4937], ["O", 0.1664, 0.0742, 0.7655], ["O", 0.0366, 0.5248, 0.9709], ["O", 0.1974, 0.0607, 0.9685], ["Ti", 0.802, 0.0073, 0.7654], ["O", 0.0464, 0.4971, 0.5161], ["Ti", 0.6437, 0.1781, 0.9318], ["O", 0.693, 0.3075, 0.9201], ["Ti", 0.9785, 0.401, 0.6191], ["Ti", 0.8319, 0.86, 0.5168], ["O", 0.3295, 0.6915, 0.6973]]}, "definitions": "The barrier for holes is the channel's valence edge less the insulator's, and that for electrons is the insulator's conduction edge less the channel's. By our own rule, the glass's valence edge passes over one filled level for every 20 anions, which in oxides usually puts it 0.2 to 0.7 eV under the highest, and with nitrogen can put it further. Its conduction edge passes over up to as many empty levels that are spread over fewer than ten atoms.", "notes_on_the_results": {"caveats": ["The channel has next to no gap in this calculation, and any that the real one has would lower the barrier for electrons."]}, "run_times": ["r²SCAN and HSE06 on the channel's crystal in our DFT code (8 atoms): 296 s on 16 vCPUs (Intel Xeon).", "melt, quench and vibrations of the glass with PET-MAD, 6 runs (105 atoms): 1,273 to 3,228 s each on 4 vCPUs (AMD EPYC, Intel Xeon).", "r²SCAN relaxation of the glass in our DFT code, 6 runs (105 atoms): 143 to 1,404 s each on 16 vCPUs (AMD EPYC, Intel Xeon).", "levels of the glass in our DFT code, once with HSE06 and twice with dielectric-dependent PBE0, 6 runs (105 atoms): 282 to 732 s each on 16 vCPUs (AMD EPYC).", "melt and quench of the insulator on the channel with PET-MAD, 10 runs (268 atoms): 802 to 1,639 s each on 16 vCPUs (AMD EPYC, Intel Xeon).", "r²SCAN relaxation of the stack in our DFT code, 10 runs (268 atoms): 388 to 1,316 s each on 16 vCPUs (AMD EPYC, Intel Xeon)."]}